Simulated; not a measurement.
{"formula": "Zr3Rh9Sn3Si2", "space_group": "P-62m", "property": "relaxed structure and formation energy", "method": {"name": "r²SCAN", "program": "dft", "known_error": "On alloys and other crystals with few anions or none in our tests, it missed measured formation enthalpies by 0.05 eV per atom and volumes by 1.5% on average. Its competing phases and elements may have used any of our builds. Put on one zero, their energies agreed within 0.13 meV per atom in nine of ten, but about one magnetic run in fifty ended in another state."}, "notes": ["A learned potential took the relaxation's first steps, and DFT finished it. No distortion of lower symmetry was looked for, except any that an order of spins or orbitals brings, so the crystal may be unstable against one.", "The values with spin–orbit coupling rest on a further run, with no atom moved. All the others leave it out.", "The hull is built from a list of measured and predicted phases of these elements, in the same method. Most of those were relaxed by a learned potential and then loosely by DFT, which in a few left the potential's cell as it was.", "In our tests the cohesive energies of 22 transition metals missed by 0.4 eV per atom on average, and a compound carries its elements' errors in proportion.", "The states at the Fermi level are averaged over about 0.1 eV.", "A label such as Rh1 counts that element's sites, in the structure's order.", "Our list of phases has no other structure of this formula, so none was compared.", "r²SCAN puts grey tin, the reference for Sn, about 0.1 eV per atom too far below white tin, the metal (against the real difference in Mehl et al., arXiv:2010.07168). So a metal's formation energy can be about 0.1 eV too high for each Sn atom, as our fit to measured intermetallics also finds, with a wide scatter. That changes its energy above the hull only where elemental Sn is a competing phase."], "structure": {"cell": {"a": 9.543, "c": 3.497}, "sites": [["Zr", "3f", 0.4021, 0, 0], ["Rh", "3g", 0.186, 0, 0.5], ["Rh", "6k", 0.1795, 0.6945, 0.5], ["Sn", "3f", 0.7644, 0, 0], ["Si", "2c", "1/3", "2/3", 0]], "relaxed_in": "r²SCAN", "before_relaxation": {"source": "a guess, made by putting other elements into another crystal's structure, and relaxing or resizing it with learned potentials", "space_group": "P-62m", "cell": {"a": 9.496, "c": 3.499}, "sites": [["Zr", "3f", 0.4033, 0, 0], ["Rh", "3g", 0.181, 0, 0.5], ["Rh", "6k", 0.1815, 0.6971, 0.5], ["Sn", "3f", 0.7634, 0, 0], ["Si", "2c", "1/3", "2/3", 0]]}}, "values": {"formation_energy_eV_per_atom": -0.844, "energy_above_hull_meV_per_atom": 20, "cohesive_energy_eV_per_atom": 5.85, "band_gap_eV": 0.0, "states_at_fermi_level_per_eV_per_atom": 0.41, "unenhanced_sommerfeld_coefficient_mJ_per_K2_per_mol_of_atoms": 0.97, "density_g_per_cm3": 9.71, "volume_Å3_per_atom": 16.22, "magnetic_order": "none", "formation_energy_with_spin_orbit_eV_per_atom": -0.84, "band_gap_with_spin_orbit_eV": 0.0, "states_at_fermi_level_with_spin_orbit_per_eV_per_atom": 0.41, "dimensions_of_bonding": 3, "is_polar": false, "nearest_neighbours_Å": {"Rh–Si": 2.38, "Rh–Sn": 2.7, "Zr–Rh": 2.7}, "neighbours": {"Zr": "10 Rh (2 at 2.70, 4 at 3.00 and 4 at 3.14 Å), 2 Si at 2.91 Å, 3 Sn (2 at 3.34 and 1 at 3.46 Å) and 2 Zr at 3.50 Å", "Rh1": "4 Sn at 2.70 Å, 2 Zr at 2.70 Å and 4 Rh (2 at 2.88 and 2 at 3.07 Å)", "Rh2": "2 Si at 2.38 Å (94° apart), 2 Sn at 2.75 Å, 4 Rh (2 at 2.80, 1 at 2.88 and 1 at 2.97 Å) and 4 Zr (2 at 3.00 and 2 at 3.14 Å)", "Sn": "8 Rh (4 at 2.70 and 4 at 2.75 Å) and 2 Zr at 3.34 Å", "Si": "6 Rh at 2.38 Å and 3 Zr at 2.91 Å"}, "shortest_distances_of_other_pairs_Å": {"Sn–Sn": 3.5, "Si–Si": 3.5, "Sn–Si": 3.74}, "lowest_mixture_of_other_formulas": [{"formula": "ZrRh4Si2", "space_group": "Pnma", "share_of_atoms": 0.412, "formation_energy_eV_per_atom": -0.997, "structure_is_by_analogy": true}, {"formula": "Zr2Rh3Sn2", "space_group": "R3m", "share_of_atoms": 0.275, "formation_energy_eV_per_atom": -0.867, "structure_is_by_analogy": true}, {"formula": "RhSn", "space_group": "Pnma", "share_of_atoms": 0.157, "formation_energy_eV_per_atom": -0.488, "structure_is_by_analogy": true}, {"formula": "Zr2Rh5Sn", "space_group": "Pbam", "share_of_atoms": 0.157, "formation_energy_eV_per_atom": -0.885, "structure_is_from": "Alexandria"}], "energy_above_that_mixture_meV_per_atom": 20}, "notes_on_the_results": {"notes": ["The formation energy is relative to ω-Zr (lower in r²SCAN than its usual form), fcc Rh, grey Sn and diamond Si.", "The RhSn in the mixture lies 27 meV per atom below a measured form, which is in space group P2_13 (COD 1538742).", "The relaxed crystal is itself among the listed phases, one built by analogy with a form of Ho₃Rh₉Sn₃Si₂.", "No lower state came from starting with parallel or opposed spins."]}, "run_times": {"relaxation_and_ground_state": ["The learned potential PET-MAD, first guess at the structure, which DFT may not use (17 atoms): 10 s on 4 vCPUs (Intel Xeon).", "r²SCAN single point, 6 runs (17 atoms): from 25 s (160 k-points, light settings) to 1.9 min (378 k-points) on 4 vCPUs (Intel Xeon), summing to 6.3 min.", "r²SCAN single point, 5 runs (spin-polarised, light settings): from 29 s (17 atoms, 160 k-points) to 85 s (34 atoms, 80 k-points) on 16 vCPUs, summing to 4.0 min.", "r²SCAN relaxation (17 atoms, 176 k-points, 8 steps): 30 s on 16 vCPUs (Intel Xeon).", "r²SCAN single point with band energies (17 atoms, 176 k-points, bands at 104 k-points): 17 s on 16 vCPUs (AMD EPYC).", "r²SCAN single point with density of states (17 atoms, 81 k-points, 648-point k-mesh for the density of states): 21 s on 16 vCPUs (Intel Xeon).", "r²SCAN+SOC single point with density of states (17 atoms, 81 k-points, 648-point k-mesh for the density of states): 58 s on 16 vCPUs (Intel Xeon).", "Together these used 2.1 vCPU-hours."]}}